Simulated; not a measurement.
{"formula": "SrBi6O4(PO4)4", "space_group": "P-1", "property": "point defect", "of": {"defect": "interstitial O"}, "method": {"name": "r²SCAN supercell at one k-point, searched from several starting structures in PBEsol, corrected for its size, and set against HSE06's band edges", "program": "VASP 6.6.1, with our DFT code for the band edges and the permittivity, and pydefect 0.10.1 for the correction", "known_error": "This sort of defect wasn't checked systematically, but donors' levels deeper than 0.1 eV were 0.4 eV from measured ones on average, and anion vacancies' 0.6 eV; formation energies were 0.5 eV off for Schottky and Frenkel pairs, nearly all in halides, and a like calculation of neutral oxygen vacancies was 0.8 eV off."}, "notes": ["Charges from +4 to −2 were calculated, in a supercell of 93 atoms whose images lie 10.1 Å apart. There, at one mean-value k-point, away from Γ, VASP relaxed 23 defect structures with PBEsol, and then, with r²SCAN, the best at each charge that the defect held. A relaxation stops, often at its first step in the second functional, once it is predicted to gain under 4 meV more in the first or 8 meV in the second, and that gain is counted. One that runs out of steps may have up to 50 meV left. The size correction (after Kumagai and Oba) uses a static permittivity of 17 to 58 by axis.", "The remaining notes are on the crystal's structure and ground state.", "With spin–orbit coupling a gap in r²SCAN is usually too narrow, so it needn't be nearer the real one than the gap without."], "structure": {"cell": {"a": 6.979, "b": 7.625, "c": 9.215, "alpha": 107.25, "beta": 93.22, "gamma": 112.18}, "sites": [["Sr", "1a", 0, 0, 0], ["Bi", "2i", 0.1941, 0.6954, 0.6731], ["Bi", "2i", 0.3322, 0.1262, 0.5102], ["Bi", "2i", 0.4352, 0.7892, 0.0837], ["P", "2i", 0.0475, 0.2684, 0.7581], ["P", "2i", 0.3456, 0.3982, 0.2576], ["O", "2i", 0.0477, 0.7891, 0.4142], ["O", "2i", 0.1228, 0.8269, 0.1556], ["O", "2i", 0.1288, 0.261, 0.2782], ["O", "2i", 0.1493, 0.5005, 0.8333], ["O", "2i", 0.2123, 0.1779, 0.76], ["O", "2i", 0.3226, 0.9057, 0.9011], ["O", "2i", 0.353, 0.3261, 0.0844], ["O", "2i", 0.3737, 0.6196, 0.314], ["O", "2i", 0.4449, 0.9702, 0.6343], ["O", "2i", 0.4805, 0.6218, 0.6457]], "relaxed_in": "r²SCAN", "starting_structure": "a measured one from the Crystallography Open Database"}, "values": {"host_band_gap_eV": 4.93, "stable_charges": [4, 3, 2, 1, 0, -2], "transition_levels": [{"charges": "+4/+3", "above_valence_band_eV": 0.34, "below_conduction_band_eV": 4.59}, {"charges": "+3/+2", "above_valence_band_eV": 0.73, "below_conduction_band_eV": 4.2}, {"charges": "+2/+1", "above_valence_band_eV": 0.82, "below_conduction_band_eV": 4.11}, {"charges": "+1/0", "above_valence_band_eV": 0.98, "below_conduction_band_eV": 3.95}, {"charges": "0/-2", "above_valence_band_eV": 2.19, "below_conduction_band_eV": 2.75}], "formation_energy_with_fermi_level_at_valence_band_top_eV": {"+4": -0.11, "+3": 0.23, "+2": 0.97, "+1": 1.79, "0": 2.77, "-1": 5.37, "-2": 7.14}, "formation_energy_with_fermi_level_in_mid_gap_eV": 2.21, "growth_for_these_energies": {"favours_the_defect": "most", "chemical_potentials_from_elements_at_0_K_eV": {"O": -1.1}, "in_equilibrium_with": ["O₂ gas at 1000 K and 1 bar"]}, "opposite_growth": {"chemical_potentials_from_elements_at_0_K_eV": {"O": -2.43}, "in_equilibrium_with": ["elemental Bi", "solid BiPO₄ from the Materials Project", "solid Sr₃(PO₄)₂ from the Materials Project"], "adds_to_formation_energy_eV": 1.33}, "unpaired_electrons": {"+4": 0, "+3": 1, "+2": 0, "+1": 1, "0": 0, "-2": 0}, "capture_of_a_carrier": {"charge_before": -1, "captures": "hole", "zero_phonon_line_eV": 2.6, "relaxation_energy_eV": 2.8, "mean_phonon_energy_meV": null, "huang_rhys_factor": null, "classical_barrier_to_nonradiative_capture_eV": null, "emission_peak_if_radiative_eV": null, "emission_width_at_300_K_eV": null}}, "ground_state": {"method": "r²SCAN", "program": "our DFT code", "energy_above_hull_meV_per_atom": 0, "magnetic_order": "none"}, "notes_on_the_results": {"notes": ["Aligned by the mean electrostatic potential, HSE06's valence-band top lies 0.61 eV below r²SCAN's, and its conduction-band bottom 0.21 eV above r²SCAN's, whose gap is 4.11 eV with the supercell's settings. These values leave out spin–orbit coupling, which narrows the ground state's gap by 0.55 eV. Unless it is said below, a deep level stays put while those edges move, so its depth changes by that edge's shift.", "The level (0/−2) takes more than one electron at once (negative U), and there the charge −1 lies 0.42 eV higher.", "At a charge of −2, it has 2 Bi at 2.14 Å and 1 Sr at 2.64 Å, and one Bi atom has moved 1.1 Å towards it. At a charge of 0, it has 1 O at 1.47 Å. At a charge of +1, with one unpaired electron and 72% of the atoms' spin on two O, it has 1 O at 1.36 Å. At a charge of +2, it has 2 O at 1.45 Å, and 2 Bi atoms have moved 0.6 to 0.8 Å away from it. At a charge of +3, with one unpaired electron and 81% of the atoms' spin on three O, it has 2 O at 1.36 Å, and one Bi atom has moved 0.9 Å away from it.", "From its element at 0 K, whatever else that would form, it costs 1.10 eV less.", "At a charge of −1 the defect can capture a hole from the valence-band top, which frees 2.60 eV. The atoms then rearrange, by 20.3 amu^½ Å in mass-weighted distance, and give 2.80 eV to phonons, which is more than that, so it gives off no light. Of that relaxation, 0.27 eV is the correction for the cell's size, mostly for the ions' polarisation beyond it. The motion and its forces are only those within the cell. An atom moves by 1.5 Å or more, so that distance is too long if a like site lies nearer. By the forces that set off that motion, the phonons' mean energy is 14 meV, and so the Huang–Rhys factor is 202. The two states' parabolas cross 0.00 eV up, which is the classical barrier to capture without light. Any error in HSE06's gap passes into these energies. This capture is at the level (0/−1), 2.60 eV above the valence-band top and 2.33 eV below the conduction-band bottom. That isn't among the levels above, since the state at a charge of −1 misses being stable by 0.42 eV where it comes nearest. In that state, with one unpaired electron and 79% of the atoms' spin on one O, it has 1 Bi at 2.20 Å, 4 O at 2.36 to 2.62 Å, 1 P at 2.63 Å and 1 Sr at 2.64 Å. One pair of parabolas doesn't describe so long a move, so the phonons' energy, the Huang–Rhys factor and the barrier can't be trusted. The hole is taken from its band's edge, though by this method it first traps itself in this crystal, by 0.52 eV, which would lower the zero-phonon line by as much. In our tests in GaN, this method's emission peaks were 0.15 to 0.9 eV too low.", "O₂ is taken as no richer than at 1000 K and 1 bar, and all else is at 0 K. With the Fermi level less than 0.03 eV above the valence-band top, or less than 1.36 eV below the conduction-band bottom, its energy is below zero, so it would form until it had pushed the Fermi level back.", "The level (+4/+3) lies inside r²SCAN's own valence band, and would leave the gap if it moved with that edge to HSE06's. By this method, the last hole at a charge of +4 is bound hardly more deeply, if at all, than one that traps itself in the perfect crystal, which gains 0.52 eV with its self-interaction avoided. So it may belong or pass to the host, and that charge may not be stable. The charges +2 and +1 are stable by 0.08 eV at most, which is within this method's error, so they may not all be stable. Its structure at a charge of +4 isn't described here, and may differ by bonds that are broken or made. Each charge's spin was chosen at a k-point that splits degenerate levels, and in PBEsol unless another came close there, so a higher one may be the true one. Only its likeliest places were calculated, so a lower one may have been missed. Only the nearest neighbours are listed, so longer bonds may be left out. In such a compound of Bi, HSE06's gap may be too wide as well as too narrow, and the levels' depths err with it. The edges' error also passes into the formation energies of charged states, and of those with a shallow or localised carrier.", "The remaining notes are on the crystal's structure and ground state.", "Without spin–orbit coupling, a wide gap in r²SCAN of an oxide of Bi is typically within about 10% of the measured edge of absorption."]}, "run_times": {"this_property": ["Our DFT code, r²SCAN single point (31 atoms, 24 k-points): 7 s on 16 vCPUs (AMD EPYC).", "Our DFT code, HSE06 single point with band energies (31 atoms, 18 k-points, bands at 4 k-points): 3.6 min on 16 vCPUs (AMD EPYC).", "Our DFT code, r²SCAN single point with band energies (31 atoms, 60 k-points, bands at 4 k-points): 19 s on 16 vCPUs (AMD EPYC).", "Our DFT code, r²SCAN DFPT Γ-point phonons, permittivity and Born charges with their ground state (31 atoms, 24 k-points, further k-points of its own for the field's response): 2.0 min on 16 vCPUs (AMD EPYC).", "pydefect, finite-size charge corrections, 25 runs: 2 to 3 s each on 4 vCPUs (AMD EPYC), summing to 57 s.", "Its runs, timed or not, include those on the perfect crystal, and any on an element, but not those behind its hull of competing phases."]}}